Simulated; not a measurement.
{"formula": "Sr2IrSbN", "space_group": "P4/mmm", "property": "orbital make-up of the electronic states", "method": {"name": "r²SCAN+rVV10, with Löwdin's projections of the states", "program": "our DFT code", "known_error": "In our tests on 61 crystals, our DFT code and VASP agreed within 0.05 eV on a centre and 1 point on a share nine times in ten, but another choice of orbitals often changes a share by 10 to 60% of itself, and typically moves a centre by 0.1 eV, or by 0.3 for an early metal's d and 0.7 for a metal's p."}, "notes": ["Our DFT code projects the states on free atoms' orbitals, made orthogonal by Löwdin's method, and our own script averages over energy, so counts and shares are approximate.", "A shell's centre is the mean energy of the middle 80% of its filled states, over all its element's atoms, and its marks are the means around their 10% and 90% points. Its count includes its share of the bonds, so a formally empty shell has one too.", "What a shell has below the lowest energy that is counted, as in the 2s bands of N, O and F, is left out, so its count can be short.", "Energies are from the Fermi level, and states are counted down to −12 eV, or −17 for Sb 5s. A shell may have gaps between its marks, so its centre is a mean and needn't be a level. Weight in a distant band can pull a mark far out, and the centre too.", "Densities of states are of both spins, and are converged to about 5%, except beside narrow peaks and in dips. Those at the Fermi level are averaged over about 0.1 eV, so beside a steep edge they take in its tail.", "The rest of the states lies in shells that aren't named, such as most elements' outer s, or in no orbital, as between the atoms. Most metals' empty p shells aren't projected on, so their neighbours' counts and shares take in part of that weight.", "The empty d shell of Sr is projected on for the shares, and not for the counts.", "The d shell of Sr is wide enough to take in part of the neighbours' states, so its weight at the Fermi level can be too high.", "These states are calculated without spin–orbit coupling, which would split Ir 5d and Sb 5p."], "structure": {"cell": {"a": 5.707, "c": 3.702}, "sites": [["Sr", "2e", 0, 0.5, 0.5], ["Ir", "1a", 0, 0, 0], ["Sb", "1c", 0.5, 0.5, 0], ["N", "1b", 0, 0, 0.5]], "relaxed_in": "r²SCAN+rVV10", "starting_structure": "a calculated one from the Alexandria database"}, "values": {"filled_shells": {"Ir 5d": {"electrons_per_atom": 7.7, "centre_eV": -2.48, "lower_mark_eV": -5.9, "upper_mark_eV": -0.8}, "Sb 5s": {"electrons_per_atom": 1.8, "centre_eV": -8.77, "lower_mark_eV": -9.3, "upper_mark_eV": -7.0}, "Sb 5p": {"electrons_per_atom": 4.5, "centre_eV": -1.83, "lower_mark_eV": -3.2, "upper_mark_eV": -0.4}, "N 2p": {"electrons_per_atom": 4.2, "centre_eV": -4.88, "lower_mark_eV": -7.3, "upper_mark_eV": -2.2}}, "states_at_the_fermi_level_per_eV_per_atom": 0.42, "mean_states_per_eV_per_atom_in_ranges_from_the_fermi_level": {"−1.5 to 0 eV": 0.58, "−0.3 to 0 eV": 0.4, "0 to 0.3 eV": 0.31, "0 to 1.5 eV": 0.26}, "shares_at_the_fermi_level_percent": {"Sb 5p": 39, "Ir 5d": 28, "Sr 4d": 13, "N 2p": 12, "Sb 5s": 1, "the rest": 6}, "states_at_the_fermi_level_per_eV_per_atom_of_its_element": {"Sr 4d": 0.14, "Ir 5d": 0.59, "Sb 5s": 0.03, "Sb 5p": 0.82, "N 2p": 0.25}}, "ground_state": {"method": "r²SCAN+rVV10", "program": "our DFT code", "energy_above_hull_meV_per_atom": 76, "magnetic_order": "none"}, "notes_on_the_results": {"notes": ["Within 1.5 eV of the Fermi level the density of states, per eV and atom and averaged over about 0.1 eV, is highest (0.76) at −0.60 eV. It stays above half of that from −2.68 to −0.28 eV, which reaches beyond those 1.5 eV. Within 1.5 eV of the Fermi level it is lowest (0.22) at +0.55 eV."]}, "run_times": {"this_property": ["Our DFT code, r²SCAN+rVV10 single point with density of states, 2 runs (5 atoms, 360 k-points, 2,592-point k-mesh for the density of states): 65 to 66 s each on 4 vCPUs (Intel Xeon).", "Of these, the runs added for the analysis of the shells (methods run: r²SCAN+rVV10) used 4.3 vCPU-minutes.", "Of these, the runs added for the analysis of the Fermi level (methods run: r²SCAN+rVV10) used 4.4 vCPU-minutes.", "A calculation may also rest on runs that weren't added for it."]}}